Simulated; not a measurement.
{"formula": "CsRbGeBr4", "space_group": "I4mm", "property": "refractive index and optical absorption", "method": {"name": "r²SCAN+rVV10 by independent particles, moved to HSE06's gap, without excitons, local fields, phonons or spin–orbit coupling", "program": "dft", "known_error": "In our tests on 54 crystals with direct gaps over 1.2 eV, it missed the refractive index measured below the gap by 3% on average, while Abbe numbers were about a quarter too high, and absorption near the edge was often only half the measured."}, "notes": ["The onsets share the error of HSE06's gap. In our tests on 31 oxides and halides of Zn, Cd, Ga, In, Ge, Sn or Sb, HSE06's gap was nearly always narrower than the measured one, by 0.55 eV on average.", "Coordinates of k are in the reciprocal axes of the conventional cell.", "The remaining notes are on the crystal's structure and ground state.", "The gap of a halide in r²SCAN+rVV10 is typically 25 to 35% too narrow, by our tests."], "caution": "Some of these results are doubtful; see the notes after them.", "structure": {"cell": {"a": 5.434, "c": 17.463}, "sites": [["Cs", "2a", 0, 0, 0], ["Rb", "2a", 0, 0, 0.2811], ["Ge", "2a", 0, 0, 0.6434], ["Br", "2a", 0, 0, 0.4769], ["Br", "2a", 0, 0, 0.7992], ["Br", "4b", 0, 0.5, 0.145]], "relaxed_in": "r²SCAN+rVV10", "starting_structure": "a calculated one from the Alexandria database"}, "values": {"refractive_index_at_long_wavelengths": 2.17, "electronic_permittivity": 4.76, "refractive_index_at_589_nm": 2.29, "refractive_index_at_589_nm_by_polarisation": {"across c": 2.43, "along c": 2.03}, "birefringence_at_long_wavelengths": 0.344, "birefringence_at_589_nm": 0.394, "abbe_number": null, "onset_of_direct_absorption_at_1_per_μm_eV": 1.64, "onset_above_band_gap_eV": 0.0, "onset_of_direct_absorption_at_10_per_μm_eV": 2.08, "direct_absorption_at_589_nm_per_μm": 10, "efficiency_of_an_ideal_solar_cell_0.5_μm_thick_by_direct_absorption_percent": 29.9}, "ground_state": {"method": "r²SCAN+rVV10", "program": "dft", "energy_above_hull_meV_per_atom": 25, "magnetic_order": "none"}, "notes_on_the_results": {"notes": ["Every transition is moved up by 0.37 eV, which makes the least direct gap 1.64 eV, as in HSE06. That is also its band gap.", "The transition across r²SCAN+rVV10's least direct gap, at the zone-boundary point k = (0.5, 0.5, 0), is allowed: its Kane energy 2|p|²/m is 4.34 eV, as a mean over polarisations (6.5 across c and 0.00 along c). Another strong transition lies only 0.07 eV higher, and isn't counted.", "Some polarisation reaches 1 per μm at 1.64 eV, and at 3.18 eV all of them do, a spread of 1.54 eV. By axis, it is first reached at 1.64 eV across c and 3.18 eV along c.", "Up to 9 eV, the mean ε₂, smoothed by 0.1 eV, has 5 peaks, of which the lowest in energy and the most prominent are 2.5 at 1.9 eV, 4.2 at 3.2 eV, 3.6 at 5.5 eV and 3.5 at 8.6 eV.", "Light of 589 nm lies above the direct gap, so the index there is the real part of a complex one, which we haven't tested and which can change fast with the wavelength. The mean index doesn't rise from 656 nm to 486, where it is 2.40 and 2.27, so it has no Abbe number.", "The mean indices, the absorption, its onsets and the efficiency are from n and k averaged over the three principal polarisations, whose permittivities are the eigenvalues of the complex tensor. The electronic permittivity is the mean of those eigenvalues in the static limit, and so needn't be the mean index squared. At 589 nm the three polarisations have indices of 2.03, 2.43 and 2.43, and coefficients 4πk/λ of under 0.01, 15 and 15 per μm. Where the polarisations differ much, a real film or powder can be far from their mean, depending on its grains' size and orientation.", "Sunlight (AM1.5G) offers 24.4 mA/cm² above the band gap of 1.64 eV, of which a film 500 nm thick on a mirror, with no reflection at its front, absorbs 24.2. With only the radiative loss of a perfect absorber with that gap, a film's efficiency would be 29.9%.", "Spin–orbit coupling, which is left out, narrows the band gap by 0.06 eV, and may move the onsets by as much."]}, "run_times": {"this_property": ["HSE06 single point with band energies (7 atoms, 75 k-points, bands at 2 k-points): 21 s on 16 vCPUs (Intel Xeon).", "r²SCAN+rVV10 single point with independent-particle optics (7 atoms, 75 k-points, 75 bands, k·p interpolation between the k-points): 35 s on 4 vCPUs (Intel Xeon).", "r²SCAN+rVV10 single point with independent-particle optics (7 atoms, 75 k-points, 1 k-point for the optics, 13 empty bands): 25 s on 4 vCPUs (Intel Xeon).", "Together these used 9.6 vCPU-minutes."]}}